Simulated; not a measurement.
{"material": "amorphous SiO₂/largely crystalline HfO₂ with an oxide layer of 75% Sc and 25% Be", "family": "dipole layers between amorphous silica and largely crystalline hafnia", "design": {"dopant": "Be", "codopant": "Sc", "share": 75}, "added_cations_1e14_per_cm2": {"Be": 1.81, "Sc": 5.44}, "method": "Learned potentials made this structure. NEP89 quenched the two films, and PET-MAD relaxed them, and then, with every mass set to 25 u, melted the middle of the stack at 5000 K, held it at 3200 K for 4.5 ps, cooled it to 1400 K in 9 ps and then to 100 K, and relaxed it. r²SCAN at 500 eV (PAW, Γ point, dipole correction) then relaxed it for up to 12 steps, towards 0.12 eV/Å. Atoms tagged 0 stayed where the potentials put them, and those tagged 2 moved as one body. The undoped stacks' and crystalline oxides' values were calculated beforehand in the DFT code, with the same PAW files. A threshold shift is the vacuum step of a blank, which is the same stack with a layer of HfO₂, less this stack's.", "check_against_measurements": "This method missed its check: for six elements, differences between mean shifts were 0.32 V off, where 0.25 was allowed and predicting no change gives 0.44. That supports a large change's direction, and not its size. The other quantities are unchecked. No measured shift was compared for Be. Measured with Sc alone, in other stacks: −0.05 V for a whole film of its oxide, with fixed charge taken out (Adachi et al., ECS Transactions 11(4), 157, 2007).", "limits": "There is no silicon channel, gate metal or fixed charge, and the layer was put at the interface by hand. The potentials have no explicit long-range electrostatics. PET-MAD's energies favour large dipoles more than r²SCAN's do, so it probably exaggerates differences between layers. The slab's free faces can set its gap. The melt's height is fixed by an assumed volume for each oxide, which the added thickness mostly repeats.", "note": "This is one small glass. Its step scatters from glass to glass by 0.6 to 1.2 V, depending on the layer, so only the mean of many is a prediction. A state's shares are as the DFT code divides it among the atoms, and another division would give other shares.", "zero_of_the_shifts": "The blank only adds HfO₂ to HfO₂, which should shift nothing, yet its vacuum step lies 0.26 ± 0.05 V from that of the stack with no layer, for an unknown cause. So the zero of these shifts is unsure by about that much, and those from the blank were mostly more negative than the measured ones. This layer's mean shift is negative from the blank and positive from the stack with no layer, so the calculation doesn't show which way it moves a threshold.", "threshold_shift_of_all_cells_V": {"mean": -0.103, "standard_error": 0.061, "cells": 128, "mean_from_the_stack_with_no_layer": 0.162}, "r2SCAN": {"vacuum_step_hafnia_less_silica_eV": -2.094, "slab_gap_eV": 4.124, "highest_filled_state_shares": {"O": 0.95, "Si": 0.03, "Hf": 0.0, "Be": 0.0, "Sc": 0.02}, "lowest_empty_state_shares": {"O": 0.39, "Si": 0.0, "Hf": 0.58, "Be": 0.0, "Sc": 0.03}, "threshold_shift_V": 0.666, "largest_force_left_eV_per_angstrom": 0.091, "dopants": {"Be": {"effective_coordination_number": 3.38, "oxygen_bond_angstrom": 1.625, "share_of_its_oxygens_on_Si": 0.57, "share_of_its_oxygens_on_Hf": 0.57}, "Sc": {"effective_coordination_number": 4.65, "oxygen_bond_angstrom": 2.065, "share_of_its_oxygens_on_Si": 0.68, "share_of_its_oxygens_on_Hf": 0.4}}, "Si_O_Si_bridges": 37, "oxygens_on_one_Si": 22, "O_O_bonds": 0}, "structure_from_the_learned_potentials": {"cell_angstrom": [10.5, 10.5, 29.0], "elements": "O Si Si Si O O O Si O O O Si Si O Si O Si Si Si O Si O O Si O O O Si Si O O O O O Si O O Si O O Si O O O O Si O O Si O O O O Si O Si O O O Si Si O O Si O O O O O O O O O O O O O O O Hf O O O Hf O O O Hf O O Hf O Hf O O O O Hf O O O Hf O O Hf O O Hf Hf Hf O O O Hf O Hf O O O O O Hf Hf Hf Hf O O O Hf Hf O O Hf O O O Hf Hf Hf O Hf O O O O O O O O Be O Sc Sc Be O O O Sc Sc Sc Sc O O", "tags": "0011110000011011100100011010011000111010011111001101010011111000110111101221211111121212122121112112222112212112212122121212211112221222112122211111111111111111111", "positions_angstrom": [[3.377, 3.662, 6.118], [4.443, 4.417, 7.102], [6.757, 6.083, 9.309], [3.969, 0.47, 12.635], [1.395, 5.32, 11.534], [0.861, 8.194, 15.654], [4.053, 10.207, 8.567], [3.452, 9.07, 7.564], [10.32, 10.194, 5.932], [0.429, 7.787, 7.215], [9.6, 4.135, 7.43], [4.331, 8.092, 13.597], [5.138, 0.31, 9.66], [0.727, 4.237, 5.475], [3.187, 0.751, 16.316], [4.558, 9.731, 13.577], [10.231, 7.941, 11.378], [1.226, 7.245, 8.564], [0.24, 4.218, 8.548], [4.26, 3.893, 15.963], [5.361, 7.169, 7.047], [0.87, 9.965, 8.387], [9.397, 2.346, 5.441], [9.716, 5.532, 13.26], [0.83, 1.002, 10.324], [4.699, 8.564, 6.66], [7.574, 0.499, 11.911], [9.644, 3.925, 5.843], [10.428, 0.563, 9.062], [0.818, 8.247, 12.539], [8.988, 0.118, 9.57], [4.219, 6.012, 6.98], [7.773, 5.666, 8.074], [6.551, 6.678, 6.055], [1.062, 1.104, 11.911], [4.399, 3.439, 11.136], [10.392, 3.692, 10.031], [0.819, 9.331, 6.887], [4.301, 1.817, 13.415], [2.749, 7.837, 8.402], [1.814, 3.294, 6.321], [7.108, 6.724, 10.72], [2.319, 0.272, 12.591], [3.075, 4.761, 13.645], [3.593, 4.447, 18.498], [10.216, 7.889, 16.733], [6.019, 4.172, 6.71], [0.948, 5.666, 8.66], [7.902, 10.132, 10.631], [6.513, 9.915, 9.786], [9.992, 1.498, 7.809], [9.462, 6.597, 12.01], [1.41, 1.772, 5.911], [5.126, 3.416, 9.735], [2.364, 9.515, 6.436], [7.235, 5.285, 6.565], [5.749, 7.347, 13.876], [1.374, 2.693, 12.115], [0.451, 7.79, 9.943], [0.536, 3.956, 11.502], [7.437, 4.442, 14.76], [4.112, 3.984, 8.627], [5.928, 7.349, 8.575], [10.37, 1.303, 6.227], [8.266, 5.734, 13.987], [10.391, 0.484, 12.815], [1.483, 3.366, 7.919], [8.782, 8.803, 11.293], [3.184, 7.724, 14.721], [9.786, 4.081, 12.555], [6.278, 4.561, 9.716], [8.346, 4.826, 5.448], [4.425, 0.279, 11.117], [3.362, 5.315, 21.741], [10.361, 0.064, 21.738], [4.314, 9.505, 18.792], [6.861, 7.842, 21.551], [1.362, 3.817, 19.328], [1.62, 9.091, 19.517], [3.34, 7.957, 19.373], [5.012, 6.797, 19.922], [1.588, 1.332, 19.902], [6.569, 3.873, 13.566], [10.362, 3.841, 23.127], [1.624, 6.552, 19.886], [8.61, 2.547, 23.498], [9.852, 0.209, 15.27], [1.612, 1.177, 22.021], [2.946, 7.071, 17.481], [5.111, 7.799, 23.506], [3.362, 3.839, 23.124], [0.177, 6.652, 17.745], [5.113, 1.176, 22.021], [8.774, 3.825, 19.08], [1.413, 4.35, 16.404], [2.463, 9.793, 16.488], [3.36, 2.588, 21.538], [6.952, 7.623, 15.617], [7.139, 9.339, 18.968], [1.616, 4.987, 23.558], [3.362, 0.061, 21.735], [8.612, 6.433, 22.038], [1.611, 2.547, 23.492], [5.1, 1.662, 19.628], [2.086, 6.475, 13.0], [8.612, 10.244, 23.555], [10.362, 5.317, 21.745], [5.161, 5.19, 17.299], [10.361, 9.096, 23.134], [0.02, 7.791, 19.492], [10.162, 9.074, 17.896], [5.112, 2.546, 23.493], [10.354, 2.592, 21.54], [5.859, 10.477, 18.034], [5.112, 4.986, 23.556], [1.762, 5.323, 18.067], [10.353, 7.843, 21.552], [8.609, 7.8, 23.513], [6.088, 7.056, 17.509], [6.86, 2.59, 21.538], [10.301, 1.515, 17.732], [8.611, 1.18, 22.024], [7.122, 2.732, 19.372], [5.114, 6.428, 22.034], [6.863, 3.839, 23.126], [8.681, 6.865, 19.865], [6.228, 4.308, 18.561], [7.256, 0.918, 14.923], [6.85, 7.49, 19.35], [3.362, 9.095, 23.13], [6.864, 5.315, 21.743], [1.613, 10.242, 23.552], [10.21, 2.594, 19.42], [5.111, 10.242, 23.553], [1.609, 7.8, 23.505], [8.614, 4.988, 23.559], [2.584, 3.529, 15.138], [3.193, 2.626, 19.388], [6.862, 9.094, 23.132], [2.823, 1.514, 17.713], [1.612, 6.429, 22.035], [6.863, 0.062, 21.738], [3.36, 7.84, 21.55], [8.625, 1.389, 20.009], [0.487, 5.873, 14.133], [8.754, 7.51, 16.293], [7.921, 8.622, 13.971], [4.779, 0.785, 16.205], [6.251, 9.398, 16.251], [5.995, 0.205, 15.355], [8.448, 3.458, 15.505], [4.762, 3.669, 12.968], [7.472, 7.307, 12.499], [2.48, 8.102, 16.124], [2.257, 1.452, 15.169], [3.684, 7.473, 12.269], [5.531, 1.865, 9.333], [0.93, 10.064, 14.447], [1.179, 0.107, 18.219], [8.673, 1.65, 16.28], [8.438, 0.026, 13.631], [7.156, 1.546, 17.728], [6.567, 5.419, 15.751]]}, "structure_after_r2SCAN": {"cell_angstrom": [10.5, 10.5, 29.0], "elements": "O Si Si Si O O O Si O O O Si Si O Si O Si Si Si O Si O O Si O O O Si Si O O O O O Si O O Si O O Si O O O O Si O O Si O O O O Si O Si O O O Si Si O O Si O O O O O O O O O O O O O O O Hf O O O Hf O O O Hf O O Hf O Hf O O O O Hf O O O Hf O O Hf O O Hf Hf Hf O O O Hf O Hf O O O O O Hf Hf Hf Hf O O O Hf Hf O O Hf O O O Hf Hf Hf O Hf O O O O O O O O Be O Sc Sc Be O O O Sc Sc Sc Sc O O", "tags": "0011110000011011100100011010011000111010011111001101010011111000110111101221211111121212122121112112222112212112212122121212211112221222112122211111111111111111111", "positions_angstrom": [[3.377, 3.662, 6.118], [4.443, 4.417, 7.102], [6.755, 6.082, 9.307], [3.917, 0.541, 12.636], [1.367, 5.335, 11.523], [0.752, 8.234, 15.644], [4.053, 10.207, 8.567], [3.452, 9.07, 7.564], [10.32, 10.194, 5.932], [0.429, 7.787, 7.215], [9.6, 4.135, 7.43], [4.26, 8.173, 13.603], [5.122, 0.325, 9.665], [0.727, 4.237, 5.475], [3.061, 0.808, 16.327], [4.515, 9.808, 13.58], [10.194, 7.961, 11.359], [1.226, 7.245, 8.564], [0.24, 4.218, 8.548], [4.184, 3.908, 15.972], [5.361, 7.169, 7.047], [0.87, 9.965, 8.387], [9.397, 2.346, 5.441], [9.667, 5.575, 13.272], [0.801, 1.0, 10.344], [4.699, 8.564, 6.66], [7.568, 0.542, 11.892], [9.644, 3.925, 5.843], [10.428, 0.563, 9.062], [0.792, 8.268, 12.502], [8.976, 0.123, 9.555], [4.219, 6.012, 6.98], [7.773, 5.666, 8.074], [6.551, 6.678, 6.055], [1.014, 1.124, 11.929], [4.414, 3.425, 11.119], [10.363, 3.702, 10.03], [0.819, 9.331, 6.887], [4.204, 1.9, 13.428], [2.749, 7.837, 8.402], [1.814, 3.294, 6.321], [7.087, 6.716, 10.732], [2.279, 0.306, 12.596], [3.082, 4.837, 13.624], [3.455, 4.496, 18.499], [10.099, 7.925, 16.712], [6.019, 4.172, 6.71], [0.948, 5.666, 8.66], [7.888, 10.159, 10.621], [6.483, 9.912, 9.816], [9.992, 1.498, 7.809], [9.417, 6.643, 12.03], [1.41, 1.772, 5.911], [5.141, 3.41, 9.715], [2.364, 9.515, 6.436], [7.235, 5.285, 6.565], [5.677, 7.414, 13.866], [1.31, 2.717, 12.137], [0.412, 7.787, 9.926], [0.488, 3.981, 11.504], [7.372, 4.517, 14.787], [4.112, 3.984, 8.627], [5.928, 7.349, 8.575], [10.37, 1.303, 6.227], [8.223, 5.788, 14.009], [10.345, 0.513, 12.843], [1.483, 3.366, 7.919], [8.746, 8.819, 11.276], [3.123, 7.81, 14.736], [9.738, 4.134, 12.552], [6.286, 4.556, 9.704], [8.346, 4.826, 5.448], [4.402, 0.349, 11.124], [3.18, 5.374, 21.754], [10.179, 0.123, 21.751], [4.118, 9.57, 18.78], [6.678, 7.901, 21.564], [1.198, 3.859, 19.281], [1.437, 9.134, 19.543], [3.168, 8.017, 19.384], [4.831, 6.859, 19.933], [1.425, 1.388, 19.913], [6.543, 3.922, 13.576], [10.18, 3.9, 23.139], [1.454, 6.59, 19.891], [8.428, 2.606, 23.511], [9.756, 0.287, 15.302], [1.429, 1.237, 22.033], [2.814, 7.13, 17.486], [4.928, 7.859, 23.519], [3.18, 3.898, 23.136], [0.039, 6.684, 17.729], [4.931, 1.236, 22.033], [8.608, 3.875, 19.097], [1.393, 4.418, 16.352], [2.317, 9.857, 16.475], [3.178, 2.647, 21.55], [6.833, 7.693, 15.618], [6.951, 9.386, 19.006], [1.433, 5.046, 23.57], [3.179, 0.12, 21.748], [8.429, 6.492, 22.051], [1.428, 2.606, 23.504], [4.935, 1.71, 19.641], [2.041, 6.523, 12.957], [8.43, 10.303, 23.567], [10.18, 5.376, 21.758], [5.036, 5.246, 17.299], [10.178, 9.156, 23.146], [-0.148, 7.818, 19.49], [10.026, 9.1, 17.883], [4.929, 2.605, 23.505], [10.172, 2.651, 21.552], [5.697, 10.534, 18.06], [4.93, 5.045, 23.569], [1.63, 5.367, 18.039], [10.17, 7.903, 21.564], [8.426, 7.86, 23.526], [5.946, 7.123, 17.509], [6.678, 2.649, 21.551], [10.14, 1.543, 17.77], [8.429, 1.239, 22.036], [6.954, 2.789, 19.384], [4.931, 6.488, 22.047], [6.681, 3.898, 23.139], [8.508, 6.92, 19.873], [6.085, 4.395, 18.594], [7.151, 0.979, 14.943], [6.674, 7.534, 19.36], [3.179, 9.154, 23.142], [6.681, 5.374, 21.756], [1.43, 10.301, 23.564], [10.04, 2.645, 19.438], [4.928, 10.301, 23.565], [1.426, 7.86, 23.518], [8.431, 5.047, 23.571], [2.541, 3.578, 15.08], [3.024, 2.686, 19.387], [6.679, 9.154, 23.145], [2.679, 1.562, 17.722], [1.429, 6.489, 22.047], [6.68, 0.121, 21.751], [3.177, 7.899, 21.562], [8.45, 1.446, 20.024], [0.463, 5.909, 14.117], [8.638, 7.556, 16.266], [7.837, 8.7, 13.97], [4.65, 0.832, 16.211], [6.15, 9.465, 16.279], [5.893, 0.264, 15.386], [8.367, 3.541, 15.566], [4.748, 3.728, 12.939], [7.441, 7.367, 12.496], [2.366, 8.153, 16.116], [2.15, 1.509, 15.169], [3.624, 7.561, 12.266], [5.546, 1.863, 9.31], [0.856, 10.155, 14.513], [1.031, 0.154, 18.234], [8.536, 1.701, 16.313], [8.366, 0.1, 13.651], [6.994, 1.604, 17.749], [6.464, 5.487, 15.754]]}, "run_times": ["melt and quench of 2 cells with the learned potential PET-MAD, 64 runs (163 atoms): 2,626 to 5,977 s each on 4 vCPUs (AMD EPYC, Intel Xeon).", "r²SCAN relaxation, 128 runs (163 atoms): 97 to 1,027 s each on 16 vCPUs (AMD EPYC, Intel Xeon).", "HSE06 single point, 4 runs (163 atoms): 608 to 987 s each on 16 vCPUs (AMD EPYC, Intel Xeon)."]}